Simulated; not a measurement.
{"formula": "Sc4BBi2", "space_group": "I4/mmm", "property": "surface energy and work function", "of": {"face": "(0 0 1)", "termination": "Sc, with Bi at 0.14 Å beneath it as cut"}, "method": {"name": "r²SCAN on a slab", "program": "dft", "known_error": "In our r²SCAN tests, work functions were 0.2 eV too low on average and up to 0.7 (37 faces of 16 crystals), and five elements' mean surface energies within 21% of measurement; compounds' are untested."}, "notes": ["The surface stress is rough: in our test on one face of a metal, it went from 0.8 to 1.9 N/m with the mesh and the thickness.", "The cut breaks 9.4 Sc–Bi (3.04 Å) bonds per nm², for the two new faces together.", "The slab is bare and stoichiometric. A learned potential (PET-OMat) chose its cut and starting positions, from which r²SCAN relaxed it. A reconstruction may have been missed, and no other thickness was tried.", "The values leave out spin–orbit coupling."], "structure": {"cell": {"a": 4.607, "c": 15.099}, "sites": [["Sc", "4c", 0, 0.5, 0], ["Sc", "4e", 0, 0, 0.154], ["B", "2a", 0, 0, 0], ["Bi", "4e", 0, 0, 0.3551]], "relaxed_in": "r²SCAN", "starting_structure": "a calculated one from the Alexandria database", "slab": {"atoms": 14, "thickness_A": 15.1, "surface_cell": {"a": 4.61, "b": 4.61, "gamma": 90.0}}}, "values": {"surface_energy_J_per_m2": 0.53, "work_function_eV": 2.95, "tensile_surface_stress_averaged_over_directions_N_per_m": 0.8, "outer_atoms_move_out_from_slab_middle_A": {"Sc": -0.08}}, "ground_state": {"method": "r²SCAN", "program": "dft", "energy_above_hull_meV_per_atom": 7, "magnetic_order": "none"}, "run_times": {"this_property": ["The learned potential PET-OMat, first guess at the structure, which DFT may not use (7 atoms): 7 s on 4 vCPUs (AMD EPYC).", "The learned potential PET-OMat, screening and relaxations of candidate slabs, 3 runs (at most 112 atoms): from 47 s (1 face) to 3.7 min (14 faces) on 16 vCPUs (AMD EPYC), summing to 5.4 min.", "r²SCAN relaxation in a fixed cell, 6 runs (cell with vacuum): from 9 s (14 atoms, 64 k-points, 4 steps) to 6.1 min (56 atoms, 20 k-points, 6 steps) on 16 vCPUs, summing to 16 min.", "r²SCAN single point, 4 runs: from 53 s (14 atoms, 144 k-points, cell with vacuum) to 5.0 min (7 atoms, 1,440 k-points) on 4 vCPUs (Intel Xeon), summing to 11 min.", "r²SCAN single point, 7 runs: from 23 s (14 atoms, 630 k-points) to 6.3 min (56 atoms, 42 k-points, cell with vacuum) on 16 vCPUs, summing to 16 min.", "Together these used 11 vCPU-hours.", "These runs were for 6 cuts of its faces together."]}}